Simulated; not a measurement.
{"formula": "NaGdPd2F8", "space_group": "I422", "property": "refractive index and optical absorption", "method": {"name": "r²SCAN by independent particles, moved to HSE06's gap, without excitons, local fields, phonons or spin–orbit coupling", "program": "dft", "known_error": "We have no test on magnets, and in our tests on 54 other crystals with direct gaps over 1.2 eV, it missed the refractive index measured below the gap by 3% on average."}, "notes": ["The onsets share the error of HSE06's gap. We have no test on such crystals, and in our tests on nine compounds of Pd, Pt or Ir without moments, none an oxide, fluoride or chloride, HSE06 missed the measured gap by 0.3 eV on average, either way.", "Coordinates of k are in the reciprocal axes of the conventional cell.", "The remaining notes are on the crystal's structure and ground state.", "The gap of a halide in r²SCAN is typically 25 to 35% too narrow, by our tests.", "r²SCAN can choose the wrong magnetic order, or give one to a crystal that really has none."], "caution": "Some of these results are doubtful; see the notes after them.", "structure": {"cell": {"a": 5.535, "c": 10.557}, "sites": [["Na", "2a", 0, 0, 0], ["Gd", "2b", 0, 0, 0.5], ["Pd", "4d", 0, 0.5, 0.25], ["F", "16k", 0.1691, 0.3162, 0.6145]], "relaxed_in": "r²SCAN", "starting_structure": "a calculated one, made by putting other elements into a structure from the Materials Project or the Crystallography Open Database and relaxing it with the learned potential PET-OMat"}, "values": {"refractive_index_at_long_wavelengths": 1.65, "electronic_permittivity": 2.71, "refractive_index_at_589_nm": 1.67, "refractive_index_at_589_nm_by_polarisation": {"across c": 1.64, "along c": 1.72}, "birefringence_at_long_wavelengths": 0.068, "birefringence_at_589_nm": 0.076, "abbe_number": 39, "onset_of_direct_absorption_at_1_per_μm_eV": 3.59, "onset_above_band_gap_eV": 0.24, "onset_of_direct_absorption_at_10_per_μm_eV": 6.85, "direct_absorption_at_589_nm_per_μm": 0, "efficiency_of_an_ideal_solar_cell_0.5_μm_thick_by_direct_absorption_percent": 0.9}, "ground_state": {"method": "r²SCAN", "program": "dft", "energy_above_hull_meV_per_atom": 27, "magnetic_order": "ferromagnetic", "kind_of_order_is_decided_in_this_method": false}, "notes_on_the_results": {"notes": ["Every transition is moved up by 1.94 eV, which makes the least direct gap 3.36 eV, as in HSE06. That is also its band gap, to within 0.02 eV.", "The transition across r²SCAN's least direct gap, at the zone-boundary point k = (0.5, 0.5, 0), is forbidden or nearly so: its Kane energy 2|p|²/m is under 0.01 eV. No transition at that point up to 3.0 eV higher has a mean Kane energy of 1 eV.", "The polarisations' onsets lie close together: their spread, from where one reaches 1 per μm to where all do, is 0.01 eV.", "Up to 10 eV, the mean ε₂, smoothed by 0.1 eV, has peaks of 0.29 at 3.8 eV, 0.36 at 4.3 eV and 4.0 at 8.0 eV.", "The shift exceeds the gap that it corrects, so the strength of the absorption near the edge is uncertain. Where that absorption is strong, the index is uncertain too, even at long wavelengths. In a magnet one shift for all transitions is crude, and those within an ion's own shell, which colour many such crystals, are missing. r²SCAN misplaces the f levels of Gd, so the transitions from or to them are unreliable.", "The remaining notes are on the crystal's structure and ground state.", "The magnetic order is undecided, since the lowest states are too close to rank with confidence."]}, "run_times": {"this_property": ["HSE06 single point with band energies (12 atoms, 75 k-points, bands at 4 k-points, spin-polarised): 54 s on 16 vCPUs (AMD EPYC).", "r²SCAN single point with independent-particle optics (12 atoms, 256 k-points, 121 bands, k·p interpolation between the k-points, spin-polarised): 4.6 min on 4 vCPUs (Intel Xeon).", "r²SCAN single point with independent-particle optics (12 atoms, 256 k-points, 1 k-point for the optics, 38 empty bands, spin-polarised): 3.9 min on 4 vCPUs (Intel Xeon).", "Together these used 49 vCPU-minutes."]}}